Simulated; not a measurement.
{"material": "amorphous SiO₂/largely crystalline HfO₂ with an oxide layer of 75% Al and 25% Sr", "family": "dipole layers between amorphous silica and largely crystalline hafnia", "design": {"dopant": "Al", "codopant": "Sr", "share": 25}, "added_cations_1e14_per_cm2": {"Al": 5.44, "Sr": 1.81}, "method": "Learned potentials made this structure. NEP89 quenched the two films, and PET-MAD relaxed them, and then, with every mass set to 25 u, melted the middle of the stack at 5000 K, held it at 3200 K for 4.5 ps, cooled it to 1400 K in 9 ps and then to 100 K, and relaxed it. r²SCAN at 500 eV (PAW, Γ point, dipole correction) then relaxed it for up to 12 steps, towards 0.12 eV/Å. Atoms tagged 0 stayed where the potentials put them, and those tagged 2 moved as one body. The undoped stacks' and crystalline oxides' values were calculated beforehand in the DFT code, with the same PAW files. A threshold shift is the vacuum step of a blank, which is the same stack with a layer of HfO₂, less this stack's.", "check_against_measurements": "This method missed its check: for six elements, differences between mean shifts were 0.32 V off, where 0.25 was allowed and predicting no change gives 0.44. That supports a large change's direction, and not its size. The other quantities are unchecked. Measured with Al alone, in other stacks: +40 mV for each 10¹⁴/cm² (Suarez-Segovia et al., IEEE Electron Device Letters), and +0.12 V for 0.56 nm of its oxide (Zheng et al., IEEE Transactions on Electron Devices, 2022). Measured with Sr alone, in other stacks: the most negative of five caps of unknown dose (Kirsch et al., Applied Physics Letters, 2008), whose shifts were 0.25 to 0.6 V in size (Sivasubramani et al., VLSI Symposium 2007).", "limits": "There is no silicon channel, gate metal or fixed charge, and the layer was put at the interface by hand. The potentials have no explicit long-range electrostatics. PET-MAD's energies favour large dipoles more than r²SCAN's do, so it probably exaggerates differences between layers. The slab's free faces can set its gap. The melt's height is fixed by an assumed volume for each oxide, which the added thickness mostly repeats.", "note": "This is one small glass. Its step scatters from glass to glass by 0.6 to 1.2 V, depending on the layer, so only the mean of many is a prediction. A state's shares are as the DFT code divides it among the atoms, and another division would give other shares.", "zero_of_the_shifts": "The blank only adds HfO₂ to HfO₂, which should shift nothing, yet its vacuum step lies 0.26 ± 0.05 V from that of the stack with no layer, for an unknown cause. So the zero of these shifts is unsure by about that much, and those from the blank were mostly more negative than the measured ones. This layer's mean shift is negative from the blank and positive from the stack with no layer, so the calculation doesn't show which way it moves a threshold.", "threshold_shift_of_all_cells_V": {"mean": -0.218, "standard_error": 0.081, "cells": 128, "mean_from_the_stack_with_no_layer": 0.046}, "r2SCAN": {"vacuum_step_hafnia_less_silica_eV": -2.902, "slab_gap_eV": 3.576, "highest_filled_state_shares": {"O": 0.96, "Si": 0.04, "Hf": 0.0, "Al": 0.0, "Sr": 0.0}, "lowest_empty_state_shares": {"O": 0.4, "Si": 0.0, "Hf": 0.59, "Al": 0.0, "Sr": 0.0}, "threshold_shift_V": 2.135, "largest_force_left_eV_per_angstrom": 0.091, "dopants": {"Al": {"effective_coordination_number": 4.05, "oxygen_bond_angstrom": 1.774, "share_of_its_oxygens_on_Si": 0.55, "share_of_its_oxygens_on_Hf": 0.5}, "Sr": {"effective_coordination_number": 6.28, "oxygen_bond_angstrom": 2.581, "share_of_its_oxygens_on_Si": 0.46, "share_of_its_oxygens_on_Hf": 0.69}}, "Si_O_Si_bridges": 40, "oxygens_on_one_Si": 16, "O_O_bonds": 0}, "structure_from_the_learned_potentials": {"cell_angstrom": [10.5, 10.5, 29.0], "elements": "O Si Si O O Si Si O O Si O O O O O O Si Si O O O O O Si O O O O O Si O O Si Si Si O O O O O Si O Si O O Si O Si O O O O O O Si Si Si O Si O Si O O O O O Si Si Si O O O O O Hf O O O O O Hf O Hf O Hf O O O O Hf O O O O O Hf O Hf Hf O Hf O O Hf Hf O O O O Hf O O Hf O O Hf Hf O Hf Hf O Hf Hf O O O Hf O O O O Hf O Hf O O Hf Hf O O O O O O Al Sr O Sr Al O O O Al Al O O O O O O Al Al O", "tags": "1000100101101101111100110000111110100111001011001001100111001011001001112222122121212212112222211222212112121122122112121111112121122112221111111111111111111111111", "positions_angstrom": [[2.007, 4.932, 10.264], [0.858, 0.258, 6.744], [0.683, 7.931, 6.396], [0.767, 7.976, 8.027], [3.591, 7.62, 15.253], [5.648, 7.048, 6.651], [1.409, 3.101, 6.81], [1.453, 0.625, 12.55], [6.904, 7.275, 5.599], [5.956, 0.668, 14.527], [5.906, 1.348, 13.007], [8.52, 2.298, 8.272], [6.277, 2.031, 15.435], [7.301, 9.974, 11.95], [2.857, 6.079, 8.116], [4.587, 10.407, 14.893], [10.25, 7.303, 12.618], [0.799, 10.413, 16.154], [7.719, 7.702, 10.757], [1.77, 9.282, 10.486], [10.346, 3.455, 6.551], [1.143, 9.414, 5.862], [7.184, 10.177, 14.727], [7.263, 1.076, 12.051], [4.306, 6.373, 5.995], [8.108, 4.556, 7.05], [7.948, 8.412, 7.683], [8.141, 2.042, 5.799], [8.512, 1.698, 12.795], [7.931, 2.802, 9.728], [10.087, 6.679, 11.12], [2.789, 8.932, 12.902], [5.034, 6.531, 11.887], [8.178, 8.204, 6.063], [6.639, 8.825, 11.074], [1.36, 10.481, 8.267], [1.685, 6.778, 5.869], [2.401, 2.445, 11.09], [6.205, 9.453, 9.643], [8.782, 7.059, 13.332], [8.206, 0.493, 6.352], [6.148, 6.028, 7.799], [7.705, 5.84, 13.394], [6.993, 0.261, 7.447], [2.777, 2.641, 13.884], [1.543, 9.566, 12.106], [1.627, 2.932, 8.396], [8.802, 3.104, 6.876], [9.836, 8.811, 9.668], [5.395, 8.51, 7.38], [6.852, 3.969, 9.302], [9.102, 3.361, 10.653], [4.454, 6.263, 10.382], [9.749, 0.4, 6.867], [2.838, 5.842, 6.522], [2.373, 3.381, 9.782], [9.105, 7.346, 9.998], [6.431, 5.756, 12.303], [6.639, 9.308, 8.116], [1.596, 1.596, 6.176], [1.765, 2.222, 12.614], [2.412, 4.269, 6.237], [5.415, 8.114, 11.89], [7.052, 1.7, 10.558], [9.667, 7.594, 5.873], [8.064, 9.692, 5.358], [3.392, 5.422, 9.503], [0.899, 9.18, 9.118], [7.376, 5.182, 8.368], [8.575, 6.141, 9.009], [0.89, 1.492, 15.878], [3.885, 3.86, 9.272], [4.536, 6.567, 21.831], [4.206, 8.316, 23.642], [3.057, 10.067, 23.216], [7.014, 4.817, 23.596], [8.909, 9.614, 18.867], [9.459, 8.32, 23.639], [7.057, 10.07, 21.636], [1.991, 9.624, 15.539], [0.393, 1.317, 22.11], [1.5, 4.851, 15.413], [5.65, 4.816, 22.117], [6.007, 10.459, 17.914], [3.06, 3.067, 23.214], [1.762, 4.822, 23.592], [4.065, 4.482, 15.817], [7.063, 6.561, 21.634], [8.36, 3.516, 17.59], [7.107, 10.155, 19.53], [4.533, 3.067, 21.823], [4.532, 10.07, 21.831], [9.784, 6.571, 21.826], [1.761, 1.317, 23.582], [9.458, 4.822, 23.642], [2.087, 9.98, 19.439], [3.281, 2.856, 17.746], [8.313, 6.567, 23.219], [5.648, 1.319, 22.121], [9.456, 1.313, 23.638], [8.311, 3.068, 23.224], [3.324, 5.369, 18.769], [1.808, 3.071, 21.63], [1.789, 2.984, 19.398], [4.722, 4.588, 17.66], [7.063, 3.068, 21.638], [3.189, 8.261, 19.356], [9.784, 3.071, 21.834], [0.498, 1.394, 19.759], [9.844, 4.917, 18.189], [9.777, 10.067, 21.821], [7.017, 8.317, 23.588], [2.128, 3.122, 15.86], [1.808, 10.064, 21.629], [1.812, 6.567, 21.629], [7.298, 3.146, 19.545], [7.071, 6.419, 19.573], [4.202, 1.322, 23.642], [2.588, 6.162, 14.376], [3.06, 6.566, 23.217], [3.073, 1.355, 19.878], [4.515, 1.292, 18.443], [1.971, 6.692, 19.527], [0.776, 6.64, 17.936], [0.776, 4.794, 19.957], [0.643, 10.203, 17.846], [0.398, 4.821, 22.115], [0.971, 6.64, 13.426], [1.764, 8.319, 23.586], [6.23, 6.13, 17.584], [0.681, 8.395, 19.93], [8.311, 10.066, 23.218], [7.014, 1.321, 23.597], [9.812, 8.072, 17.785], [6.211, 8.279, 19.87], [4.204, 4.813, 23.637], [0.397, 8.321, 22.111], [5.646, 8.318, 22.118], [6.918, 5.975, 14.826], [5.836, 1.348, 20.053], [5.851, 4.733, 19.908], [8.847, 7.002, 19.098], [7.784, 8.325, 16.741], [3.324, 10.356, 17.864], [8.253, 9.89, 16.004], [5.302, 3.75, 13.759], [0.115, 8.887, 12.528], [4.71, 8.464, 17.345], [7.419, 2.275, 16.754], [8.544, 0.912, 16.962], [3.977, 5.853, 12.934], [8.482, 4.717, 19.776], [9.31, 3.204, 12.385], [3.318, 9.246, 14.521], [5.967, 2.863, 17.89], [0.748, 3.487, 17.74], [8.341, 1.437, 19.561], [0.474, 3.124, 12.828], [9.958, 9.454, 15.891], [8.365, 4.397, 13.273], [7.511, 6.612, 16.322], [9.671, 0.731, 18.582], [9.147, 6.15, 16.732]]}, "structure_after_r2SCAN": {"cell_angstrom": [10.5, 10.5, 29.0], "elements": "O Si Si O O Si Si O O Si O O O O O O Si Si O O O O O Si O O O O O Si O O Si Si Si O O O O O Si O Si O O Si O Si O O O O O O Si Si Si O Si O Si O O O O O Si Si Si O O O O O Hf O O O O O Hf O Hf O Hf O O O O Hf O O O O O Hf O Hf Hf O Hf O O Hf Hf O O O O Hf O O Hf O O Hf Hf O Hf Hf O Hf Hf O O O Hf O O O O Hf O Hf O O Hf Hf O O O O O O Al Sr O Sr Al O O O Al Al O O O O O O Al Al O", "tags": "1000100101101101111100110000111110100111001011001001100111001011001001112222122121212212112222211222212112121122122112121111112121122112221111111111111111111111111", "positions_angstrom": [[2.006, 4.924, 10.268], [0.858, 0.258, 6.744], [0.683, 7.931, 6.396], [0.767, 7.976, 8.027], [3.478, 7.548, 15.216], [5.648, 7.048, 6.651], [1.409, 3.101, 6.81], [1.467, 0.507, 12.492], [6.904, 7.275, 5.599], [5.73, 0.582, 14.343], [5.723, 1.185, 12.797], [8.52, 2.298, 8.272], [6.07, 1.977, 15.187], [7.396, 9.928, 11.882], [2.857, 6.079, 8.116], [4.358, 10.38, 14.789], [10.27, 7.198, 12.543], [0.566, 10.327, 15.889], [7.741, 7.654, 10.707], [1.804, 9.204, 10.447], [10.346, 3.455, 6.551], [1.143, 9.414, 5.862], [6.934, 10.068, 14.551], [7.183, 1.011, 11.976], [4.306, 6.373, 5.995], [8.108, 4.556, 7.05], [7.948, 8.412, 7.683], [8.141, 2.042, 5.799], [8.319, 1.692, 12.841], [7.914, 2.784, 9.71], [10.123, 6.634, 11.028], [2.808, 8.792, 12.801], [5.058, 6.513, 11.817], [8.178, 8.204, 6.063], [6.682, 8.781, 11.045], [1.36, 10.481, 8.267], [1.685, 6.778, 5.869], [2.335, 2.395, 11.03], [6.197, 9.426, 9.645], [8.791, 6.958, 13.238], [8.206, 0.493, 6.352], [6.148, 6.028, 7.799], [7.671, 5.776, 13.262], [6.993, 0.261, 7.447], [2.75, 2.565, 13.754], [1.554, 9.448, 12.048], [1.627, 2.932, 8.396], [8.802, 3.104, 6.876], [9.835, 8.827, 9.664], [5.395, 8.51, 7.38], [6.852, 3.969, 9.302], [9.073, 3.288, 10.679], [4.443, 6.308, 10.326], [9.749, 0.4, 6.867], [2.838, 5.842, 6.522], [2.365, 3.381, 9.765], [9.13, 7.335, 9.939], [6.446, 5.662, 12.117], [6.639, 9.308, 8.116], [1.596, 1.596, 6.176], [1.715, 2.104, 12.524], [2.412, 4.269, 6.237], [5.483, 8.079, 11.907], [7.017, 1.667, 10.5], [9.667, 7.594, 5.873], [8.064, 9.692, 5.358], [3.382, 5.428, 9.496], [0.899, 9.18, 9.118], [7.376, 5.182, 8.368], [8.6, 6.126, 8.965], [0.658, 1.393, 15.563], [3.891, 3.862, 9.308], [4.266, 6.539, 21.547], [3.935, 8.288, 23.358], [2.787, 10.039, 22.932], [6.744, 4.789, 23.311], [8.701, 9.614, 18.633], [9.188, 8.292, 23.355], [6.787, 10.042, 21.352], [1.75, 9.484, 15.336], [0.123, 1.289, 21.825], [1.35, 4.77, 15.302], [5.38, 4.788, 21.833], [5.81, 10.459, 17.636], [2.79, 3.038, 22.929], [1.492, 4.794, 23.308], [3.94, 4.544, 15.518], [6.793, 6.533, 21.35], [8.121, 3.505, 17.305], [6.888, 10.143, 19.254], [4.263, 3.039, 21.539], [4.261, 10.042, 21.547], [9.514, 6.542, 21.542], [1.491, 1.289, 23.298], [9.188, 4.794, 23.358], [1.852, 9.951, 19.169], [3.059, 2.842, 17.449], [8.043, 6.539, 22.935], [5.378, 1.291, 21.836], [9.186, 1.285, 23.353], [8.041, 3.04, 22.94], [3.116, 5.37, 18.475], [1.538, 3.043, 21.345], [1.541, 2.934, 19.133], [4.512, 4.572, 17.375], [6.793, 3.04, 21.354], [2.954, 8.237, 19.165], [9.514, 3.043, 21.55], [0.249, 1.345, 19.53], [9.622, 4.867, 17.916], [9.507, 10.039, 21.537], [6.746, 8.289, 23.304], [1.894, 3.004, 15.608], [1.538, 10.036, 21.344], [1.542, 6.538, 21.345], [7.052, 3.132, 19.262], [6.849, 6.394, 19.302], [3.932, 1.294, 23.357], [2.598, 6.031, 14.311], [2.79, 6.538, 22.933], [2.836, 1.338, 19.59], [4.283, 1.265, 18.148], [1.754, 6.65, 19.251], [0.571, 6.589, 17.67], [0.542, 4.761, 19.675], [0.432, 10.213, 17.59], [0.128, 4.793, 21.83], [0.99, 6.506, 13.32], [1.494, 8.291, 23.302], [6.024, 6.092, 17.341], [0.426, 8.362, 19.62], [8.041, 10.038, 22.934], [6.744, 1.293, 23.312], [9.615, 8.039, 17.584], [5.977, 8.26, 19.584], [3.934, 4.785, 23.352], [0.127, 8.293, 21.827], [5.376, 8.29, 21.833], [6.767, 5.977, 14.61], [5.579, 1.318, 19.772], [5.61, 4.703, 19.638], [8.63, 6.98, 18.886], [7.541, 8.299, 16.588], [3.117, 10.295, 17.622], [8.024, 9.834, 15.81], [5.21, 3.656, 13.45], [0.132, 8.786, 12.5], [4.565, 8.402, 17.225], [7.214, 2.243, 16.483], [8.344, 0.887, 16.71], [4.005, 5.824, 12.858], [8.245, 4.689, 19.502], [9.238, 3.114, 12.401], [3.169, 9.139, 14.441], [5.742, 2.839, 17.605], [0.457, 3.341, 17.514], [8.102, 1.431, 19.285], [0.399, 2.939, 12.845], [9.719, 9.369, 15.685], [8.328, 4.329, 13.275], [7.306, 6.607, 16.106], [9.445, 0.725, 18.31], [8.933, 6.14, 16.515]]}, "run_times": ["melt and quench of 2 cells with the learned potential PET-MAD, 64 runs (163 atoms): 3,071 to 5,896 s each on 4 vCPUs (AMD EPYC, Intel Xeon).", "r²SCAN relaxation, 128 runs (163 atoms): 116 to 960 s each on 16 vCPUs (AMD EPYC, Intel Xeon).", "HSE06 single point, 4 runs (163 atoms): 497 to 855 s each on 16 vCPUs (AMD EPYC, Intel Xeon)."]}